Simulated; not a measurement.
{"formula": "Ta2V0.5Cr0.5O6", "space_group": "P4_2/mnm", "property": "random alloy", "of": {"alloy": "Ta2V1-xCrxO6", "x": 0.5}, "method": {"name": "r²SCAN+U (U = 1 eV on Cr and 1 eV on V) on a special quasirandom cell of 108 atoms, at 0 K and without the entropy of mixing; the gap is HSE06's without spin–orbit coupling, from that cell's highest filled level to its lowest empty one", "program": "The DFT code, and icet 4.0 for the arrangement", "known_error": "In our tests on 44 magnetic insulators of 3d metals, HSE06 missed the measured gap, mostly an edge of absorption, by 0.7 eV on average, and was usually too wide."}, "notes": ["The gap is that of one small arrangement, whose outermost levels may lie on a few atoms, so it can differ in a larger cell.", "In our tests two codes' mixing energies differed by up to 1.3 meV per atom, which here would be 0.05 eV in the interaction parameter.", "HSE06 can hold up the moments of an open d shell, and open a false gap in a compound that is really a metal, or make a real gap far too wide.", "r²SCAN+U can choose the wrong magnetic order for an end member, or give one to a crystal that really has none.", "The cell has only 12 shared sites, so it is a rough stand-in for a random alloy.", "The distances are means over each shared site's 6 nearest atoms.", "The formation energy is relative to bcc Ta, Cr's fitted energy, V's fitted energy and O₂'s fitted energy."], "caution": "Some of these results are doubtful; see the notes after them.", "values": {"band_gap_eV": 1.2, "mixing_energy_meV_per_atom": -2.4, "interaction_parameter_eV_per_shared_site": -0.086, "formation_energy_eV_per_atom": -2.971, "net_spin_moment_μB_per_atom": 0.0, "mean_sizes_of_spin_moments_in_atomic_spheres_μB": {"Cr": 3.07, "V": 2.15}, "density_g_per_cm3": 8.1, "volume_Å3_per_atom": 11.61, "volume_above_vegards_law_percent": -0.1, "mean_nearest_neighbour_distances_Å": {"V–O": 2.13, "Cr–O": 2.13}}, "structure": {"cell": {"a": 4.763, "c": 9.209}, "sites": [["Ta", "4e", 0, 0, 0.3315], [{"V": 0.5, "Cr": 0.5}, "2a", 0, 0, 0], ["O", "4f", 0.3119, 0.3119, 0], ["O", "8j", 0.2951, 0.2951, 0.3223]], "relaxed_in": "r²SCAN+U", "starting_structure": "one between the relaxed Ta2VO6 and CrTa2O6, both begun in the structure of Ta2VO6, which is a measured one from the Crystallography Open Database"}, "ground_state": {"method": "r²SCAN+U", "program": "dft", "energy_above_hull_meV_per_atom": 12}, "notes_on_the_results": {"notes": ["By a learned potential, CrTa2O6 would distort in this structure and gain 4 meV per atom. Its energy and volume leave that out, while the alloy's cell was free to distort, so the mixing energy may be too low, and the departure from Vegard's law may be the distortion's.", "Among measured and predicted phases the hull is of Ta2VO6 (P4_2/mnm), Ta2O5 (C2/c), CrTaO4 (I4_1md) and Cr, and lies 14 meV per atom below the end members in this structure, from which the mixing energy is taken.", "The cell's spins were started in the antiferromagnetic order that was found for CrTa2O6, with its ions' orbitals filled as in the end members. No other start was tried, so a lower state may exist, and a real alloy's spins may be disordered. The mixing energy is taken from each end member's own lowest state, which for Ta2VO6 is antiferromagnetic.", "The structure is the supercell's average, in Ta2VO6's symmetry, and the atoms lie up to 0.14 Å from its sites. A learned potential took the relaxation's first steps, and DFT finished it.", "The lowest calculated mixture of competing phases rests on the fitted energy of Cr, with which that metal's compounds are usually off by 0.1 eV for each of its atoms, and seldom by over 0.3. Alloys and other metal-rich compounds of Cr are left out in r²SCAN+U, and one of them might lower the mixture."]}, "run_times": {"this_property": ["r²SCAN+U single point, 7 runs (18 atoms): from 8 s (100 k-points, light settings) to 17 s (192 k-points, spin-polarised) on 4 vCPUs (AMD EPYC), summing to 82 s.", "r²SCAN+U single point, 6 runs (spin-polarised): from 8 s (18 atoms, 256 k-points) to 27 s (36 atoms, 64 k-points, light settings) on 16 vCPUs (AMD EPYC), summing to 93 s.", "r²SCAN+U relaxation (18 atoms, 100 k-points, spin-polarised, 6 steps): 11 s on 16 vCPUs (AMD EPYC).", "r²SCAN+U single point with band energies, 3 runs (36 atoms, spin-polarised): from 20 s (32 k-points, bands at 14 k-points) to 72 s (96 k-points, bands at 61 k-points) on 16 vCPUs (AMD EPYC), summing to 2.4 min.", "r²SCAN+U+SOC single point with band energies (36 atoms, 32 k-points, bands at 14 k-points): 4.9 min on 16 vCPUs (AMD EPYC).", "The learned potential PET-OMat, first guess at the structure, which DFT may not use (18 atoms): 8 s on 4 vCPUs (AMD EPYC).", "r²SCAN+U single point, 8 runs (spin-polarised): from 19 s (18 atoms, 75 k-points) to 37 s (36 atoms, 12 k-points, light settings) on 4 vCPUs (Intel Xeon), summing to 3.4 min.", "r²SCAN+U single point, 7 runs (spin-polarised): from 14 s (36 atoms, 54 k-points, light settings) to 14 min (108 atoms, 45 k-points) on 16 vCPUs (Intel Xeon), summing to 16 min.", "r²SCAN+U search for the lowest filling of the orbitals, 2 runs (spin-polarised, light settings): 37 s (36 atoms, 12 k-points) and 2.1 min (18 atoms, 18 k-points) on 4 vCPUs (Intel Xeon).", "r²SCAN+U relaxation, 2 runs (spin-polarised): 21 s (18 atoms, 100 k-points, 6 steps) and 7.8 min (108 atoms, 18 k-points, 4 steps) on 16 vCPUs (Intel Xeon).", "r²SCAN+U single point with band energies, 4 runs (spin-polarised): from 70 s (36 atoms, 96 k-points, bands at 12 k-points) to 34 min (108 atoms, 45 k-points, bands at 86 k-points) on 16 vCPUs (Intel Xeon), summing to 50 min.", "The learned potential PET-OMat, relaxations of the shaken end members, with the choice of their supercell (108 atoms): 90 s on 4 vCPUs (AMD EPYC).", "icet and the learned potential PET-OMat, search for a special quasirandom structure, and its relaxation to start DFT from (108 atoms): 63 s on 4 vCPUs (AMD EPYC).", "r²SCAN+U relaxation, unconverged, 2 runs (108 atoms, 18 k-points, spin-polarised): 16 min (7 steps) and 17 min (6 steps) on 16 vCPUs (Intel Xeon).", "HSE06 single point with band energies (108 atoms, 8 k-points, bands at 1 k-point, spin-polarised): 7.7 min on 32 vCPUs (Intel Xeon).", "Together these used 36 vCPU-hours.", "Of these, the runs added for a random alloy's supercell (methods run: r²SCAN+U, a learned potential, HSE06) used 34 vCPU-hours.", "A calculation may also rest on runs that weren't added for it.", "Its runs, timed or not, include those on its pure end members."]}}